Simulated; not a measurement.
{"formula": "YIrAl", "space_group": "Pbcm", "property": "Bader charges", "method": {"name": "r²SCAN, with Bader's analysis of the density", "program": "our DFT code", "known_error": "In our tests on over 100 crystals, our DFT code's and VASP's mean charges of an element differed by 0.01 e in the median, and by about 0.3 e at most, in perchlorates, where our DFT code's match a calculation with all the electrons."}, "notes": ["A Bader charge is not an oxidation state: in a salt it's usually smaller, and in an alloy it also counts how the atoms share the space.", "Our own script averages the atoms' charges, and gives any maximum of the density on a bond between two like atoms of a non-metal or metalloid to those atoms.", "Electrons between the atoms, as in an electride, count as an atom's unless the density has a maximum there.", "The values leave out spin–orbit coupling."], "caution": "The crystal's structure or ground state is in some doubt; see the notes after the results.", "structure": {"cell": {"a": 5.581, "b": 7.599, "c": 5.542}, "sites": [["Y", "4d", 0.1451, 0.0983, 0.25], ["Ir", "4d", 0.3411, 0.4741, 0.25], ["Al", "4c", 0.6, 0.25, 0]], "relaxed_in": "r²SCAN", "starting_structure": "a calculated one from the Open Quantum Materials Database"}, "values": {"mean_charges_e": {"Y": 1.68, "Ir": -3.29, "Al": 1.6}, "mean_basin_volumes_Å3": {"Y": 15.6, "Ir": 34.0, "Al": 9.1}}, "ground_state": {"method": "r²SCAN", "program": "our DFT code", "energy_above_hull_meV_per_atom": 25, "magnetic_order": "none"}, "notes_on_the_results": {"notes": ["The remaining notes are on the crystal's structure and ground state.", "The crystal lies 25 meV per atom above another structure of this formula, one built by analogy with a form of CeIrAl, in space group Pnma."]}, "run_times": {"this_property": ["Our DFT code, r²SCAN single point with Bader charges (12 atoms, 392 k-points): 37 s on 16 vCPUs (AMD EPYC)."]}}